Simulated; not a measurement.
{"material": "amorphous SiO₂/largely crystalline HfO₂ with an oxide layer of 75% Lu and 25% Ho", "family": "dipole layers between amorphous silica and largely crystalline hafnia", "design": {"dopant": "Ho", "codopant": "Lu", "share": 75}, "added_cations_1e14_per_cm2": {"Ho": 1.81, "Lu": 5.44}, "method": "Learned potentials made this structure. NEP89 quenched the two films, and PET-MAD relaxed them, and then, with every mass set to 25 u, melted the middle of the stack at 5000 K, held it at 3200 K for 4.5 ps, cooled it to 1400 K in 9 ps and then to 100 K, and relaxed it. r²SCAN in our DFT code at 500 eV (PAW, Γ point, dipole correction) then relaxed it for up to 12 steps, towards 0.12 eV/Å. Atoms tagged 0 stayed where the potentials put them, and those tagged 2 moved as one body. The undoped stacks' and crystalline oxides' values were calculated beforehand in our DFT code, with the same PAW files. A threshold shift is the vacuum step of a blank, which is the same stack with a layer of HfO₂, less this stack's. The learned potential is poor for open 4f shells, so it melted Y in place of Ho, and only the DFT relaxation tells the two apart. There Ho is trivalent, with its 4f electrons held in the core, so their levels are left out of the gap.", "check_against_measurements": "This method missed its check: for six elements, differences between mean shifts were 0.32 V off, where 0.25 was allowed and predicting no change gives 0.44. That supports a large change's direction, and not its size. The other quantities are unchecked. No measured shift was compared for Ho. No measured shift was compared for Lu.", "limits": "There is no silicon channel, gate metal or fixed charge, and the layer was put at the interface by hand. The potentials have no explicit long-range electrostatics. PET-MAD's energies favour large dipoles more than r²SCAN's do, so it probably exaggerates differences between layers. The slab's free faces can set its gap. The melt's height is fixed by an assumed volume for each oxide, which the added thickness mostly repeats.", "note": "This is one small glass. Its step scatters from glass to glass by 0.6 to 1.2 V, depending on the layer, so only the mean of many is a prediction. A state's shares are as our DFT code divides it among the atoms, and another division would give other shares.", "caution": "Some of these results are doubtful; see the notes after them.", "zero_of_the_shifts": "The blank only adds HfO₂ to HfO₂, which should shift nothing, yet its vacuum step lies 0.26 ± 0.05 V from that of the stack with no layer, for an unknown cause. So the zero of these shifts is unsure by about that much, and those from the blank were mostly more negative than the measured ones. This layer's mean shift is negative from the blank and positive from the stack with no layer, so the calculation doesn't show which way it moves a threshold.", "threshold_shift_of_all_cells_V": {"mean": -0.136, "standard_error": 0.077, "cells": 128, "mean_from_the_stack_with_no_layer": 0.129}, "r2SCAN": {"vacuum_step_hafnia_less_silica_eV": 0.299, "slab_gap_eV": 2.284, "highest_filled_state_shares": {"O": 0.86, "Si": 0.01, "Hf": 0.01, "Lu": 0.11, "Ho": 0.0}, "lowest_empty_state_shares": {"O": 0.51, "Si": 0.49, "Hf": 0.0, "Lu": 0.0, "Ho": 0.0}, "threshold_shift_V": -1.47, "largest_force_left_eV_per_angstrom": 1.116, "dopants": {"Ho": {"effective_coordination_number": 5.96, "oxygen_bond_angstrom": 2.287, "share_of_its_oxygens_on_Si": 0.46, "share_of_its_oxygens_on_Hf": 0.46}, "Lu": {"effective_coordination_number": 5.24, "oxygen_bond_angstrom": 2.19, "share_of_its_oxygens_on_Si": 0.26, "share_of_its_oxygens_on_Hf": 0.65}}, "Si_O_Si_bridges": 44, "oxygens_on_one_Si": 7, "O_O_bonds": 0}, "structure_from_the_learned_potentials": {"cell_angstrom": [10.5, 10.5, 29.0], "elements": "O O O O O Si Si O O O O O O O Si O O Si O O O Si Si Si Si O O Si O O O Si O Si O O O O O O O Si O O O Si O Si O O Si Si O O Si O Si O O Si Si O O O Si O Si O O Si O Si Hf Hf Hf Hf Hf O O O O Hf O O Hf O Hf Hf Hf O O O O Hf O Hf O O O O O O O O O O O O O O O Hf Hf O Hf O Hf O O O Hf O Hf O O O O Hf O Hf O Hf Hf Hf O O O O O O O O O Hf Lu O O O Lu Lu O O Ho Ho Lu O O O O O O Lu O Lu", "tags": "11101111001111100001111010001011000001101101100001000001001011000110000121212121212221212211122211122221221121121221221211112211111121221221221111111111111111111111", "positions_angstrom": [[2.972, 6.187, 12.866], [2.715, 7.477, 10.58], [2.048, 4.284, 10.107], [6.349, 4.383, 5.867], [6.844, 9.002, 9.312], [3.734, 6.54, 11.462], [2.428, 4.618, 13.345], [7.909, 8.73, 11.751], [3.03, 7.819, 6.22], [0.044, 4.913, 8.598], [8.959, 3.364, 10.02], [4.447, 8.942, 13.964], [9.298, 0.282, 13.082], [2.817, 4.25, 14.888], [2.385, 0.46, 11.978], [4.617, 9.996, 6.388], [5.6, 1.878, 5.874], [1.66, 4.864, 8.654], [2.139, 3.711, 7.622], [9.019, 9.835, 15.959], [7.119, 5.048, 11.409], [5.928, 5.909, 10.739], [2.555, 8.803, 9.637], [7.954, 4.515, 6.132], [6.787, 9.557, 10.833], [3.749, 8.804, 8.568], [10.024, 2.492, 7.553], [2.183, 3.877, 6.001], [6.285, 0.308, 13.741], [4.959, 3.397, 7.947], [5.759, 5.82, 14.52], [7.67, 3.464, 11.072], [3.728, 3.622, 5.571], [8.817, 10.15, 6.268], [9.662, 0.844, 5.536], [1.021, 2.878, 5.406], [1.15, 9.013, 8.566], [6.443, 2.859, 10.172], [6.492, 6.404, 9.326], [2.187, 6.271, 8.059], [7.925, 3.071, 12.607], [2.792, 3.056, 10.917], [5.723, 0.973, 8.346], [10.004, 9.752, 10.569], [5.356, 9.702, 11.483], [6.803, 7.678, 8.418], [1.872, 5.429, 5.592], [10.202, 9.527, 9.05], [5.679, 7.827, 7.249], [1.779, 1.856, 11.358], [5.149, 3.364, 6.319], [10.038, 2.383, 5.925], [9.385, 9.998, 7.769], [8.171, 4.303, 7.747], [5.798, 0.552, 6.764], [3.929, 2.308, 10.023], [9.48, 3.697, 8.495], [8.848, 3.365, 5.385], [0.857, 4.534, 13.317], [4.233, 8.568, 7.054], [8.831, 10.104, 11.766], [7.717, 0.43, 10.865], [7.244, 10.468, 6.384], [8.555, 5.945, 5.615], [9.135, 7.288, 6.334], [3.291, 3.689, 12.32], [5.291, 2.365, 9.157], [8.223, 7.359, 7.693], [0.26, 7.228, 6.512], [1.817, 6.752, 6.547], [8.934, 8.699, 5.533], [5.0, 10.196, 13.044], [0.929, 1.317, 23.178], [4.966, 4.938, 19.395], [3.524, 3.067, 22.094], [10.283, 8.077, 19.458], [8.772, 6.567, 22.07], [8.799, 1.512, 18.023], [2.407, 4.816, 21.798], [6.194, 2.936, 19.077], [7.652, 4.818, 21.786], [2.32, 2.972, 18.482], [4.894, 3.071, 23.567], [7.336, 10.061, 23.604], [6.188, 1.315, 23.19], [1.234, 1.123, 18.334], [3.524, 6.569, 22.091], [9.684, 7.548, 15.711], [8.77, 10.067, 22.069], [2.081, 3.064, 23.615], [1.473, 8.741, 18.683], [0.957, 6.306, 19.197], [6.838, 1.138, 16.618], [6.189, 4.817, 23.187], [10.139, 3.066, 23.545], [0.933, 4.814, 23.18], [9.244, 7.922, 17.747], [3.834, 0.764, 12.656], [3.783, 3.127, 19.99], [4.934, 1.323, 21.608], [4.934, 8.317, 21.607], [7.338, 6.567, 23.601], [2.079, 6.567, 23.607], [3.795, 10.122, 19.945], [7.653, 8.316, 21.783], [10.181, 1.32, 21.589], [10.013, 2.12, 15.102], [8.983, 3.071, 20.029], [10.182, 8.321, 21.59], [8.742, 4.604, 17.933], [3.776, 1.465, 17.929], [6.19, 8.314, 23.185], [7.466, 3.077, 17.488], [7.337, 3.068, 23.603], [0.933, 8.318, 23.178], [3.717, 6.607, 19.837], [3.522, 10.07, 22.09], [4.893, 10.07, 23.562], [9.524, 5.545, 15.266], [2.078, 10.068, 23.611], [2.622, 10.19, 17.864], [1.231, 7.024, 16.404], [5.072, 1.318, 19.512], [6.066, 4.975, 17.598], [10.14, 6.568, 23.545], [4.893, 6.568, 23.567], [6.34, 10.253, 19.248], [5.224, 8.465, 19.374], [6.188, 6.658, 19.635], [2.524, 6.867, 17.929], [8.994, 6.469, 19.942], [10.228, 4.666, 19.35], [8.77, 3.068, 22.07], [10.117, 1.442, 19.516], [2.406, 1.319, 21.795], [10.181, 4.815, 21.592], [4.4, 5.302, 10.548], [2.408, 8.321, 21.797], [4.932, 4.822, 21.607], [1.01, 3.104, 19.947], [10.137, 10.073, 23.544], [7.652, 1.316, 21.792], [9.334, 9.998, 19.772], [7.832, 10.198, 17.51], [7.63, 6.475, 18.146], [3.87, 8.526, 17.91], [6.539, 8.38, 17.46], [3.422, 4.791, 17.962], [0.423, 4.0, 15.382], [0.246, 0.119, 14.764], [7.802, 7.336, 14.992], [1.561, 10.206, 13.092], [7.855, 1.626, 14.412], [2.37, 8.139, 14.703], [7.711, 5.202, 14.146], [0.861, 3.977, 17.556], [3.863, 6.852, 16.083], [7.271, 3.564, 15.505], [2.509, 10.056, 10.596], [5.291, 7.105, 11.693], [2.068, 9.96, 15.995], [4.573, 4.885, 15.928], [0.252, 8.394, 14.347], [5.772, 7.82, 15.329]]}, "structure_after_r2SCAN": {"cell_angstrom": [10.5, 10.5, 29.0], "elements": "O O O O O Si Si O O O O O O O Si O O Si O O O Si Si Si Si O O Si O O O Si O Si O O O O O O O Si O O O Si O Si O O Si Si O O Si O Si O O Si Si O O O Si O Si O O Si O Si Hf Hf Hf Hf Hf O O O O Hf O O Hf O Hf Hf Hf O O O O Hf O Hf O O O O O O O O O O O O O O O Hf Hf O Hf O Hf O O O Hf O Hf O O O O Hf O Hf O Hf Hf Hf O O O O O O O O O Hf Lu O O O Lu Lu O O Ho Ho Lu O O O O O O Lu O Lu", "tags": "11101111001111100001111010001011000001101101100001000001001011000110000121212121212221212211122211122221221121121221221211112211111121221221221111111111111111111111", "positions_angstrom": [[3.005, 6.196, 12.712], [2.685, 7.573, 10.572], [2.072, 4.297, 10.084], [6.349, 4.383, 5.867], [6.79, 9.006, 9.275], [3.77, 6.629, 11.349], [2.525, 4.599, 13.09], [7.729, 8.805, 11.764], [3.03, 7.819, 6.22], [0.044, 4.913, 8.598], [8.928, 3.346, 9.994], [4.3, 8.944, 13.634], [9.243, 0.399, 12.9], [2.767, 4.207, 14.646], [2.27, 0.501, 11.895], [4.617, 9.996, 6.388], [5.6, 1.878, 5.874], [1.66, 4.864, 8.654], [2.139, 3.711, 7.622], [8.509, 10.36, 15.574], [7.082, 5.039, 11.348], [5.924, 5.944, 10.67], [2.542, 8.872, 9.608], [7.954, 4.515, 6.132], [6.698, 9.643, 10.757], [3.749, 8.804, 8.568], [10.024, 2.492, 7.553], [2.183, 3.877, 6.001], [6.134, 0.341, 13.684], [4.959, 3.397, 7.947], [5.641, 5.895, 14.086], [7.624, 3.45, 11.017], [3.728, 3.622, 5.571], [8.817, 10.15, 6.268], [9.662, 0.844, 5.536], [1.021, 2.878, 5.406], [1.15, 9.013, 8.566], [6.38, 2.863, 10.146], [6.556, 6.365, 9.268], [2.187, 6.271, 8.059], [7.837, 3.024, 12.53], [2.784, 3.039, 10.858], [5.723, 0.973, 8.346], [9.948, 9.59, 10.575], [5.243, 9.922, 11.302], [6.803, 7.678, 8.418], [1.872, 5.429, 5.592], [10.202, 9.527, 9.05], [5.679, 7.827, 7.249], [1.694, 1.927, 11.332], [5.149, 3.364, 6.319], [10.038, 2.383, 5.925], [9.385, 9.998, 7.769], [8.171, 4.303, 7.747], [5.798, 0.552, 6.764], [3.85, 2.235, 9.925], [9.48, 3.697, 8.495], [8.848, 3.365, 5.385], [0.988, 4.415, 12.833], [4.233, 8.568, 7.054], [8.755, 10.101, 11.676], [7.72, 0.446, 10.698], [7.244, 10.468, 6.384], [8.555, 5.945, 5.615], [9.135, 7.288, 6.334], [3.508, 3.674, 12.162], [5.247, 2.344, 9.141], [8.223, 7.359, 7.693], [0.26, 7.228, 6.512], [1.817, 6.752, 6.547], [8.934, 8.699, 5.533], [4.874, 10.294, 12.903], [0.784, 1.541, 22.588], [4.884, 5.112, 18.921], [3.379, 3.292, 21.503], [10.241, 8.26, 18.908], [8.627, 6.792, 21.479], [8.826, 1.78, 17.386], [2.263, 5.04, 21.207], [6.109, 3.31, 18.947], [7.508, 5.042, 21.195], [2.243, 3.145, 17.948], [4.75, 3.296, 22.976], [7.192, 10.286, 23.013], [6.044, 1.54, 22.599], [1.156, 1.28, 17.809], [3.38, 6.793, 21.5], [9.676, 7.284, 15.336], [8.625, 10.291, 21.478], [1.936, 3.289, 23.024], [1.451, 8.902, 18.176], [0.875, 6.517, 18.653], [6.399, 1.395, 17.154], [6.044, 5.041, 22.596], [9.994, 3.291, 22.954], [0.789, 5.039, 22.589], [9.213, 8.198, 17.192], [3.681, 0.861, 12.615], [3.644, 3.29, 19.419], [4.789, 1.548, 21.017], [4.79, 8.542, 21.016], [7.193, 6.792, 23.01], [1.935, 6.792, 23.016], [3.682, 10.377, 19.306], [7.509, 8.541, 21.192], [10.036, 1.545, 20.998], [9.982, 2.153, 14.734], [8.792, 3.322, 19.343], [10.037, 8.545, 21.0], [8.738, 4.96, 17.312], [3.659, 1.704, 17.313], [6.046, 8.539, 22.594], [7.446, 3.328, 17.396], [7.192, 3.293, 23.012], [0.788, 8.542, 22.587], [3.577, 6.866, 19.291], [3.378, 10.295, 21.499], [4.748, 10.295, 22.971], [9.577, 5.489, 14.473], [1.934, 10.292, 23.02], [2.606, 10.373, 17.412], [1.175, 7.007, 15.893], [5.092, 1.521, 18.824], [6.023, 5.101, 17.188], [9.995, 6.793, 22.954], [4.748, 6.793, 22.976], [6.295, 10.328, 19.14], [5.13, 8.653, 18.896], [6.06, 6.841, 19.145], [2.531, 7.046, 17.449], [8.909, 6.706, 19.368], [10.161, 4.909, 18.776], [8.626, 3.292, 21.48], [10.056, 1.69, 18.925], [2.261, 1.544, 21.204], [10.037, 5.04, 21.002], [4.397, 5.394, 10.415], [2.264, 8.545, 21.206], [4.787, 5.046, 21.016], [0.871, 3.304, 19.396], [9.992, 10.297, 22.953], [7.508, 1.541, 21.201], [9.149, 10.228, 19.072], [7.774, 10.348, 17.441], [7.507, 6.74, 17.606], [3.851, 8.725, 17.314], [6.447, 8.683, 17.143], [3.345, 4.974, 17.489], [0.416, 3.952, 14.891], [0.068, 0.132, 14.617], [7.648, 7.012, 15.3], [1.443, 10.095, 12.889], [7.813, 1.59, 14.337], [2.19, 8.24, 14.275], [7.557, 5.04, 13.965], [0.774, 4.176, 17.041], [3.791, 6.905, 15.67], [7.094, 3.474, 15.317], [2.474, 10.186, 10.47], [5.321, 7.223, 11.531], [1.96, 9.969, 15.572], [4.563, 4.903, 15.562], [-0.068, 8.458, 14.064], [5.641, 7.884, 15.063]]}, "notes_on_the_results": {"known_limit": "Where our DFT code holds a lanthanide's 4f shell in the core, it uses pslibrary's PAW files with an added f projector. That projector was set by agreement with VASP, so a repeat in VASP isn't wholly independent. "}, "run_times": ["melt and quench of 2 cells with the learned potential PET-MAD, 64 runs (164 atoms): 2,231 to 6,120 s each on 4 vCPUs (AMD EPYC, Intel Xeon).", "r²SCAN relaxation in our DFT code, 128 runs (164 atoms): 119 to 1,340 s each on 16 vCPUs (AMD EPYC, Intel Xeon).", "HSE06 single point in our DFT code, 4 runs (164 atoms): 562 to 1,025 s each on 16 vCPUs (AMD EPYC, Intel Xeon)."]}